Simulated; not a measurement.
{"formula": "TaVAl", "space_group": "Imma", "property": "Bader charges", "method": {"name": "r²SCAN, with Bader's analysis of the density", "program": "our DFT code", "known_error": "In our tests on over 100 crystals, our DFT code's and VASP's mean charges of an element differed by 0.01 e in the median, and by about 0.3 e at most, in perchlorates, where our DFT code's match a calculation with all the electrons."}, "notes": ["A Bader charge is not an oxidation state: in a salt it's usually smaller, and in an alloy it also counts how the atoms share the space.", "Our own script averages the atoms' charges, and gives any maximum of the density on a bond between two like atoms of a non-metal or metalloid to those atoms.", "Electrons between the atoms, as in an electride, count as an atom's unless the density has a maximum there.", "The values leave out spin–orbit coupling."], "caution": "Some of these results are doubtful; see the notes after them.", "structure": {"cell": {"a": 4.975, "b": 5.081, "c": 7.325}, "sites": [["Ta", "4e", 0, 0.25, 0.6268], ["V", "4c", 0.25, 0.25, 0.25], ["Al", "4a", 0, 0, 0]], "relaxed_in": "r²SCAN", "starting_structure": "a calculated one from the Alexandria database"}, "values": {"mean_charges_e": {"Ta": 0.21, "V": 0.01, "Al": null}, "mean_basin_volumes_Å3": {"Ta": 18.9, "V": 13.5, "Al": 11.5}, "electrons_outside_the_atoms_per_formula_unit": null}, "ground_state": {"method": "r²SCAN", "program": "our DFT code", "energy_above_hull_meV_per_atom": 43, "magnetic_order": "antiferromagnetic"}, "notes_on_the_results": {"notes": ["The density has maxima away from the nuclei, whose 0.67 electrons per formula unit belong to no atom.", "Some are so faint that a small change of the density could remove them. Al has +0.45 e with them and about −0.14 without, so its charge is not settled.", "The basins leave out 5% of the cell, where the density is under 0.001 electrons per bohr³ or belongs to no atom.", "The remaining notes are on the crystal's structure and ground state.", "Another structure of this formula, one built by analogy with a form of TaZnAl, in space group Amm2, lies 9 meV per atom below the crystal.", "Only some starts reach its moments, and DFT often gives such a metal moments that the real one lacks, so this one's may not be real."]}, "run_times": {"this_property": ["Our DFT code, r²SCAN single point with Bader charges (12 atoms, 480 k-points, spin-polarised): 91 s on 16 vCPUs (AMD EPYC)."]}}